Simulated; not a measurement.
{"formula": "CsCuHgF6", "space_group": "Imma", "property": "electric field gradients and quadrupole couplings", "method": {"name": "r²SCAN", "program": "dft", "known_error": "These runs use the DFT code's usual PAW data, as the ground state did."}, "notes": ["The gradients are for atoms at rest. Vzz is the tensor's principal value of largest size. A coupling is the size of eQVzz/h, for the isotope's tabulated quadrupole moment Q (Stone, IAEA, INDC(NDS)-0833, 2021). A site's number counts its element's sites in the structure's order.", "Spin–orbit coupling is left out, which can move the gradients at and beside Hg. In our tests it moved some heavy elements' by next to nothing, and Bi's in Bi₂Se₃ by over half.", "We haven't compared a gradient at Hg with measurement, so the known error doesn't cover it.", "The gradients are those of the magnetic state, whose order, uneven filling of the orbitals or slight distortion can give a site a gradient or an asymmetry that the structure's symmetry forbids. Where it makes a site's atoms differ, the largest is given. An NQR line leaves out the hyperfine field of that order, which would split it.", "The remaining notes are on the crystal's structure and ground state.", "r²SCAN can choose the wrong magnetic order, or give one to a crystal that really has none."], "caution": "Some of these results are doubtful; see the notes after them.", "values": {"sites": {"Cs": {"Vzz_1e21_V_per_m2": -2.57, "asymmetry": 0.99, "isotope": "133Cs", "quadrupole_coupling_size_MHz": 0.213, "highest_NQR_line_MHz": 0.041}, "Cu": {"Vzz_1e21_V_per_m2": 5.84, "asymmetry": 0.01, "isotope": "63Cu", "quadrupole_coupling_size_MHz": 31.0, "highest_NQR_line_MHz": 15.5}, "Hg": {"Vzz_1e21_V_per_m2": 19.3, "asymmetry": 0.77, "Vzz_axis": "at 90° to its shortest bond (to F)", "isotope": "201Hg", "quadrupole_coupling_size_MHz": 180, "highest_NQR_line_MHz": 98.6}, "F1": {"Vzz_1e21_V_per_m2": 20.1, "asymmetry": 0.09}, "F2": {"Vzz_1e21_V_per_m2": 10.9, "asymmetry": 0.66}, "F3": {"Vzz_1e21_V_per_m2": 12.8, "asymmetry": 0.44}}}, "structure": {"cell": {"a": 7.475, "b": 7.714, "c": 10.282}, "sites": [["Cs", "4e", 0, 0.25, 0.5997], ["Cu", "4c", 0.25, 0.25, 0.25], ["Hg", "4a", 0, 0, 0], ["F", "4e", 0, 0.25, 0.228], ["F", "4e", 0, 0.25, 0.8967], ["F", "16j", 0.2384, 0.0781, 0.3793]], "relaxed_in": "r²SCAN", "starting_structure": "a calculated one from the Alexandria database"}, "ground_state": {"method": "r²SCAN", "program": "dft", "energy_above_hull_meV_per_atom": 0, "magnetic_order": "antiferromagnetic"}, "notes_on_the_results": {"notes": ["Where the asymmetry is near 1, Vzz's sign and axis say little.", "The remaining notes are on the crystal's structure and ground state.", "Without a U, the gap in r²SCAN of a compound with moments on an open d shell can be several times too narrow."]}, "run_times": {"this_property": ["r²SCAN single point with electric field gradients (18 atoms, 5×5×5 k-mesh, spin-polarised): 3.5 min on 4 vCPUs (Intel Xeon)."]}}